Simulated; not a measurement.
{"formula": "Mn2Br3F", "space_group": "C2/m", "property": "one free layer's structure and bands, and the energy to peel it off the crystal", "method": {"name": "r²SCAN+U+rVV10 (U = 1.7 eV on Mn), with HSE06 for the gap that is marked so", "program": "dft", "known_error": "Layers with moments or a Hubbard U are all but untested against measurement, and in our tests of r²SCAN+rVV10 on others its exfoliation energies lay within the wide scatter of measurements for three crystals and 35% under the one measurement for a fourth, the gaps of 11 monolayers were on average a fifth narrower than tunnelling spectra give on a substrate (which itself narrows them), and the ionisation energies of three dichalcogenides were within 0.15 eV of the usual values on a substrate, so that with the narrow gaps their affinities came out 0.4 to 0.6 eV too large, while wide-gap BN's ionisation energy was 1.5 eV too small. Those tests were all without HSE06."}, "notes": ["X lies along the layer's a, and Y along its b.", "The layer's gap and levels depend on the Hubbard U, and on the program: in our tests on three such layers, two programs' gaps differed by 0.03 to 0.5 eV.", "The layer's values leave out spin–orbit coupling.", "The free layer keeps the order of spins that it has within the crystal, and no other was tried.", "The shortest contact between the crystal's layers is Br–Br.", "The layer was relaxed with about 14 Å of vacuum between its images, keeping its symmetry, and wasn't tested for distortions or unstable vibrations. Its cell is converged to about 0.3% by its stress, with any steps made between relaxations in fixed cells.", "The space group and the ground state are the bulk crystal's, as are the sizes of the errors in the later notes, though their warnings about the method hold for the layer too.", "The remaining notes are on the crystal's structure and ground state.", "In our tests on five chlorides and bromides, the gap in r²SCAN with a U was up to 1.5 eV too narrow. We have tested no fluoride, whose gap may be several eV too narrow.", "r²SCAN+U+rVV10 can choose the wrong magnetic order, or give one to a crystal that really has none."], "caution": "Some of these results are doubtful; see the notes after them.", "structure": {"free_layer": {"layer_group_in_its_standard_setting": "p2_1/m11", "cell": {"a": 3.739, "b": 11.993, "gamma": 90.0}, "columns": ["element", "x", "y", "height_Å", "moment_within_its_sphere_μB"], "atoms": [["Mn", 0.75, 0.1244, -0.495, -4.27], ["Mn", 0.25, 0.3709, -0.49, -4.17], ["Mn", 0.75, 0.6291, 0.49, 4.17], ["Mn", 0.25, 0.8756, 0.495, 4.27], ["Br", 0.75, 0.2986, -2.193, -0.07], ["Br", 0.25, 0.9951, -1.717, -0.02], ["Br", 0.25, 0.5816, -1.356, 0.03], ["Br", 0.75, 0.4184, 1.356, -0.03], ["Br", 0.75, 0.0049, 1.717, 0.02], ["Br", 0.25, 0.7014, 2.193, 0.07], ["F", 0.75, 0.7966, -0.137, 0.08], ["F", 0.25, 0.2034, 0.137, -0.08]], "relaxed_in": "r²SCAN+U+rVV10 (U = 1.7 eV on Mn)"}, "bulk_crystal": {"cell": {"a": 16.875, "b": 3.739, "c": 12.068, "beta": 124.49}, "sites": [["Mn", "4i", 0.2177, 0, 0.0996], ["Mn", "4i", 0.2781, 0, 0.6516], ["Br", "4i", 0.0996, 0, 0.1809], ["Br", "4i", 0.3519, 0, 0.5035], ["Br", "4i", 0.373, 0, 0.099], ["F", "4i", 0.235, 0, 0.7849]], "relaxed_in": "r²SCAN+U+rVV10 (U = 1.7 eV on Mn)", "starting_structure": "a calculated one from the Alexandria database"}}, "values": {"exfoliation_energy_meV_per_Å2": 8.7, "exfoliation_energy_meV_per_atom": 33, "exfoliation_energy_from_a_better_stacking_meV_per_Å2": 10.3, "layer_band_gap_eV": 3.73, "layer_gap_is_direct": null, "layer_least_direct_gap_eV": 3.73, "layer_least_direct_gap_at": "Y", "layer_band_gap_hse06_eV": 4.4, "layer_ionisation_energy_eV": 6.79, "layer_electron_affinity_eV": 3.06, "layer_magnetic_order": "antiferromagnetic", "layer_thickness_between_outermost_nuclei_Å": 4.39, "layer_strain_when_freed_percent": {"least": -0.6, "greatest": 0.0}, "layer_spacing_in_the_crystal_Å": 6.95, "shortest_contact_between_layers_Å": 3.71}, "ground_state": {"method": "r²SCAN+U+rVV10", "program": "dft", "energy_above_hull_meV_per_atom": 47, "magnetic_order": "antiferromagnetic"}, "notes_on_the_results": {"notes": ["By an estimate from runs of rigid layers, the crystal would gain 1.6 meV/Å² by sliding its layers to another stacking.", "The layer's gap comes out indirect, with its valence top at Y and its conduction bottom at Γ, but by under 0.1 eV, too little for the method to settle.", "In HSE06, by the DFT code, at the same positions and without spin–orbit coupling, the layer's gap is 4.40 eV. The crystal's gap in HSE06 is 4.36 eV."]}, "run_times": {"this_property": ["r²SCAN+U+rVV10 single point, 9 runs (12 atoms, 48 k-points, spin-polarised): 10 to 16 s each on 16 vCPUs (AMD EPYC), summing to 1.7 min.", "r²SCAN+U+rVV10 single point, 3 runs (12 atoms, spin-polarised): from 25 s (48 k-points) to 34 s (12 k-points, cell with vacuum) on 4 vCPUs (AMD EPYC), summing to 92 s.", "r²SCAN+U+rVV10 relaxation in a fixed cell, 4 runs (12 atoms, 12 k-points, spin-polarised, cell with vacuum): from 16 s (4 steps) to 22 s (5 steps) on 16 vCPUs (AMD EPYC), summing to 71 s.", "r²SCAN+U+rVV10 single point with band energies, 2 runs (12 atoms, 12 k-points, spin-polarised, cell with vacuum): 35 s (bands at 37 k-points) and 41 s (bands at 45 k-points) on 16 vCPUs (AMD EPYC).", "HSE06 single point with band energies (12 atoms, 10 k-points, bands at 5 k-points, spin-polarised, cell with vacuum): 22 s on 32 vCPUs (AMD EPYC).", "HSE06 single point with band energies (12 atoms, 24 k-points, bands at 2 k-points, spin-polarised): 36 s on 16 vCPUs (AMD EPYC).", "Together these used 94 vCPU-minutes."]}}